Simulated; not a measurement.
{"step": "NH2* → NH* + H*", "face": "NiAl(100)", "about": "Part of a network of reactions for the thermal atomic layer deposition of NiAl on itself. The slab was cut from the crystal at rev-vdW-DF2's lattice (a = 2.881 Å), and is 8.6 Å thick, with its lowest 57% of atoms held and Al outermost. In rev-vdW-DF2 its surface energy is 26% above that of the lowest face that was tried, (110), at chemical potentials midway between those of the film's equilibria with its two neighbouring solids. In rev-vdW-DF2's tests of this slab with Cl, CO and an adatom, a finer k-mesh than the energies' moved an energy of adsorption by up to 0.02 eV (1.4%), a wider cell (where the site was the same) by 0.007 eV (0.4%), and more held layers by 0.03 eV (1.9%), where the percentages are of those energies' mean size.", "method": "Plane-wave PAW DFT in our DFT code. rev-vdW-DF2 made the structures and vibrations, from starts that learned potentials proposed, and r²SCAN+rVV10, optB88-vdW and RPBE are single points on those structures. optB88-vdW is close kin to rev-vdW-DF2, so their agreement shows little, and RPBE has no dispersion, so it binds large fragments too weakly. A star marks what is adsorbed. Each fragment is alone in its cell on a clean face, where a film that grows is crowded and rough. Energies are electronic, with no zero-point energy unless they say so. The slab is Al48Ni36, with its lowest 48 atoms held, in a cell of 1.00 nm² by 25 Å, with a dipole correction. Its k-mesh is 2×2 shifted for structures and 3×3 shifted for energies, which are extrapolated from a Gaussian smearing of 0.2 eV. Each energy had a search for lower electronic states. rev-vdW-DF2's also tested for a magnet, and the other methods have spin only where it found one. Wavenumbers are with the slab held still, so by the reduced mass the stretch of a bond to one of its atoms is too low, by up to about half where that atom is much the lighter. Reactants and products are each at their lowest found, and apart, from runs that aren't among those timed here. Atoms count as bonded within 1.22 times the sum of their covalent radii plus 0.1 Å, and hollows of different stacking aren't told apart.", "search": "The learned potential PET-MAD began 18 scans and 40 guesses with the bonds half made, and refined the lowest, which it also tried at 24 other places. Another learned potential climbed from 32 copies of the lowest tops. DFT tried 1 of the lowest paths, and a lower one may exist. Moves between sites and conformers are taken to be faster than the step. One calculator jumped between all these structures, which is the likely cause of any warning on its trajectory's energy.", "known_errors": ["Against 15 barriers of small molecules on Ru, Rh, Ir and NiAl, derived from measurements (three are those of functionals that match molecular beams, one of them RPBE), the mean absolute error was 0.41 eV (46% of the mean size) in rev-vdW-DF2, 0.50 (55%) in r²SCAN+rVV10, 0.35 (39%) in optB88-vdW and 0.16 (18%) in RPBE. On average rev-vdW-DF2 put the 7 from the gas 0.56 eV (77%) too low, the 5 splittings on the surface 0.29 eV (31%) too low and the 3 recombinations 0.28 eV (22%) too high. In rev-vdW-DF2, 29 differences between them of over 0.2 eV (0.87 on average) were 58% off, and 86% had the right sign. So rev-vdW-DF2 missed our pass mark (0.2 eV and 25%, with differences under 50% off and 85% right in sign). RPBE met it. Trends between faces are barely tested. No measured case had a halogen, a precursor or a large ligand, or was on Mo or a silicide.", "A random 162 steps were searched again on PET-MAD alone, about three times as hard and from another seed. In rev-vdW-DF2 its top was over 0.1 eV lower (about 14% of a typical barrier) in 24, and that much higher in 11. Only 10 of the lower ones were converged saddles that lead to the products, and those were at most 0.5 eV lower.", "As a test of the program alone, VASP made r²SCAN+rVV10 single points on the same structures for 1099 steps of smaller fragments without spin. Its barriers differed from our DFT code's by a mean 0.004 eV (0.6% of their mean size), and by at most 0.03."], "outcome": "The top is a saddle that was converged on DFT's forces, with a negative curvature along its mode. DFT relaxations from its two sides gave the structures before and after it. Those could stop at 0.05 eV/Å, so either may be a shelf and no true minimum.", "top_above_the_reactants_eV": {"rev-vdW-DF2": 1.3, "r²SCAN+rVV10": 1.42, "optB88-vdW": 1.28, "RPBE": 1.36, "range": "0.14 eV, 10% of their mean size (0.14 eV without RPBE)"}, "reaction_energy_eV": {"rev-vdW-DF2": 0.34, "r²SCAN+rVV10": 0.45, "optB88-vdW": 0.19, "RPBE": 0.42, "range": "0.26 eV, 74% of their mean size (0.26 eV without RPBE)", "signs": "agree"}, "rates": {"about": "By transition-state theory, at kT/h over the highest in free energy of the top and the two sides, with no tunnelling, diffusion or count of equivalent paths. Where two fragments meet, a constant is per site, and is to be multiplied by both coverages. The adsorbate's atoms vibrate harmonically on a rigid slab, with imaginary modes and those under 50 cm⁻¹ raised to that, which understates the entropy of what is loosely bound.", "°C": [200, 300, 400], "forward": {"rev-vdW-DF2_zero_point_change_to_the_top_eV": -0.23, "rev-vdW-DF2_prefactor_over_the_top_at_300_°C_per_s": "9.0e+12", "log10_rate_constant_per_s": {"rev-vdW-DF2": [1.5, 3.6, 5.1], "r²SCAN+rVV10": [0.3, 2.5, 4.2], "optB88-vdW": [1.7, 3.8, 5.2], "RPBE": [0.9, 3.1, 4.6], "range": [1.4, 1.3, 1.0], "range_without_RPBE": [1.4, 1.3, 1.0]}}, "backward": {"rev-vdW-DF2_zero_point_change_to_the_top_eV": -0.07, "rev-vdW-DF2_prefactor_over_the_top_at_300_°C_per_s": "7.8e+12", "log10_rate_constant_per_s": {"rev-vdW-DF2": [3.3, 5.0, 6.3], "r²SCAN+rVV10": [3.3, 5.0, 6.2], "optB88-vdW": [2.0, 4.0, 5.3], "RPBE": [3.6, 5.2, 6.4], "range": [1.6, 1.2, 1.1], "range_without_RPBE": [1.3, 1.0, 1.0]}}}, "in_rev-vdW-DF2": {"apart": {"NH2*": "N to 2 Al", "H*": "H to 1 Al", "NH*": "N to 3 Al"}, "along_the_path": {"before": {"eV_against_the_top_on_the_structures_mesh": -1.29, "parting_N1–H3_Å": 1.03, "bonded": "N to 2 Al"}, "top": {"eV_against_the_top_on_the_structures_mesh": 0.0, "parting_N1–H3_Å": 1.6, "bonded": "N to 2 Al"}, "after": {"eV_against_the_top_on_the_structures_mesh": -0.75, "parting_N1–H3_Å": 2.94, "bonded": "N to 2 Al; H to 2 Al"}}, "at_the_top": {"bonds_to_the_slab_Å": {"N1–Al(s)": [1.9, 1.9]}, "own_bonds_Å": {"N1–H2": 1.03}, "bader_charge_e": -1.85, "bader_charges_e": {"N1": -1.73, "H2": 0.35, "H3": -0.47}, "work_function_eV": {"clean": 4.22, "with_it": 4.04}, "largest_move_of_a_slab_atom_Å": 0.23, "wavenumbers_cm-1": "1309i 255 422 517 557 608 812 967 3388", "structure_Å": "N1 0.00 0.00 1.37; H2 0.27 -0.18 2.34; H3 -1.33 0.88 1.25; Al(s) 1.05 0.92 0.07; Al(s) -0.44 -1.32 0.07"}}, "run_times": ["a search for a fragment's poses with the learned potential PET-MAD (87 atoms): 81 s on 16 vCPUs (AMD EPYC).", "a search for a step's saddles with the learned potential PET-MAD (87 atoms): 785 s on 16 vCPUs (AMD EPYC).", "rev-vdW-DF2 search for a saddle and its ends in our DFT code, with the learned potential PET-MAD choosing the steps (87 atoms): 623 s on 16 vCPUs (Intel Xeon).", "rev-vdW-DF2 relaxation of a slab in our DFT code (84 atoms): 53 s on 16 vCPUs (Intel Xeon).", "rev-vdW-DF2 single point on a slab in our DFT code, with a search for lower electronic states, 3 runs (84 to 87 atoms): 25 to 516 s each on 16 vCPUs (AMD EPYC, Intel Xeon).", "r²SCAN+rVV10 single point on a slab in our DFT code, with a search for lower electronic states, 2 runs (84 to 87 atoms): 94 to 214 s each on 16 vCPUs (AMD EPYC, Intel Xeon).", "optB88-vdW single point on a slab in our DFT code, with a search for lower electronic states, 2 runs (84 to 87 atoms): 37 to 38 s each on 16 vCPUs (AMD EPYC).", "RPBE single point on a slab in our DFT code, with a search for lower electronic states, 2 runs (84 to 87 atoms): 58 to 77 s each on 16 vCPUs (Intel Xeon).", "searches for saddles and their ends with a learned potential, and not DFT (87 atoms): 6 s on one shared H100.", "rev-vdW-DF2 force constants of an adsorbate by finite differences in our DFT code (87 atoms): 237 s on 16 vCPUs (AMD EPYC)."]}